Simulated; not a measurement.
{"formula": "Tl3PbCl5", "space_group": "P4_1", "property": "piezoelectric response", "method": {"name": "r²SCAN+rVV10, from the Berry phases and stresses of strained cells, the Born charges and the vibrations at Γ, at 0 K, with the response to a field in r²SCAN", "program": "dft", "known_error": "In our tests of r²SCAN on three crystals like wurtzite, d₃₃ was 2 to 20% from the measured one, and a soft crystal's coefficients, or those whose electrons' and atoms' parts largely cancel, can be much further off."}, "notes": ["The coefficients are the independent ones of one domain, in Voigt's notation, with x along a and y in the plane of a and b. e is for a held strain, and d for a free crystal. Both change sign in the inverted crystal.", "The values leave out spin–orbit coupling.", "The remaining notes are on the crystal's structure and ground state.", "Without spin–orbit coupling, the gap in r²SCAN+rVV10 of a halide of Tl or Pb is typically about 10% too narrow.", "With spin–orbit coupling a gap in r²SCAN+rVV10 is usually too narrow, so it needn't be nearer the real one than the gap without."], "caution": "Some of these results are doubtful; see the notes after them.", "structure": {"cell": {"a": 8.372, "c": 14.654}, "sites": [["Tl", "4a", -0.0007, 0.1819, 0], ["Tl", "4a", 0.1245, 0.3194, 0.5804], ["Tl", "4a", 0.1835, 0.3679, 0.2694], ["Pb", "4a", 0.2975, 0.5025, 0.8446], ["Cl", "4a", 0.0154, 0.3348, 0.7988], ["Cl", "4a", 0.0385, 0.8055, 0.9018], ["Cl", "4a", 0.1762, 0.6515, 0.6716], ["Cl", "4a", 0.1914, 0.4846, 0.0526], ["Cl", "4a", 0.3664, 0.5182, 0.4555]], "relaxed_in": "r²SCAN+rVV10", "starting_structure": "a measured one from the Crystallography Open Database"}, "values": {"largest_longitudinal_e_C_per_m2": 0.66, "largest_longitudinal_d_pC_per_N": 24.1, "largest_shear_d_pC_per_N": null, "size_of_hydrostatic_d_pC_per_N": 9.7, "largest_longitudinal_g_mV_m_per_N": 76.1, "largest_thickness_coupling_k2_percent": 3.6, "largest_shear_thickness_coupling_k2_percent": null, "largest_clamped_film_e31f_C_per_m2": 0.28, "largest_harvesting_figure_GPa": 0.26, "e_C_per_m2": {"e14": -0.08, "e15": -0.32, "e31": -0.05, "e33": -0.66}, "d_pC_per_N": null, "elastic_constants_GPa": {"C11": 32.9, "C12": 25.3, "C13": 19.6, "C33": 39.3, "C44": 9.3, "C66": 11.3, "C16": 1.4}}, "ground_state": {"method": "r²SCAN+rVV10", "program": "dft", "energy_above_hull_meV_per_atom": 5, "magnetic_order": "none"}, "notes_on_the_results": {"notes": ["Strain coefficients, for a free crystal, as calculated but too unsure to count: d₁₄ = −8.3, d₁₅ = −34.2, d₃₁ = 7.2 and d₃₃ = −24.1 pC/N.", "The longitudinal e is largest in size along c, at −0.66 C/m². Of that, +0.04 comes from the electrons with the atoms held, and −0.70 from the atoms' shifts.", "A plate's most nearly longitudinal thickness vibration has a coupling k² of up to 3.6%, with the plate's normal along c. Along it, the static permittivity with the cell held is 34.0, and the stiffness against stretching is 39 GPa. A shear thickness vibration's k² is too unsure to count as a result, since a small error in the forces would change it by more than a quarter.", "In a film that its substrate holds in the plane, the transverse coefficient e₃₁,f, which is the charge on its faces for a stretch in the plane, is up to 0.28 C/m² in size, with the film's normal along (x, y, z) = (0.09, 0.35, 0.93). With that normal, e₃₁,f is +0.28 C/m² for a stretch along (x, y, z) = (−0.29, 0.90, −0.32), against +0.24 for one across that. Of the +0.28, −0.03 comes from the electrons with the atoms held, and +0.31 from the atoms' shifts. The harvesting figure e₃₁,f²/ε is up to 0.26 GPa, with the normal along (x, y, z) = (0.16, 0.47, 0.87), where the film's relative permittivity is 33.5.", "The strain coefficients d are too unsure to count one by one, since together they would change by more than a quarter with C₁₁, C₂₂, … C₆₆ each 1 GPa stiffer and the vibrations stiffer by their likely error. Most of that change comes from the vibrations, the lowest of which is at 16 cm⁻¹. So stiffened, the largest shear coefficient would be 22.7 pC/N. The largest longitudinal d is less sensitive, and is 24.1 pC/N in size, with the field along c. A plate's largest voltage coefficient g is less sensitive, and is 76.1 mV m/N in size, with the field along c. The hydrostatic coefficient, which is the polarisation that an equal pressure on all sides gives, is less sensitive, and is 9.7 pC/N in size. For a field along the polar axis, in whichever sense gives the larger result, the least of the three principal strain coefficients is −7.2 pC/N.", "Those oversensitive figures came out as follows: the shear k² 4.4% and the largest shear coefficient 34.2 pC/N.", "The lowest vibration at Γ, at 16 cm⁻¹, is too near zero to tell whether the crystal would distort.", "The remaining notes are on the crystal's structure and ground state.", "Another structure of this formula, one from the Materials Project in space group P2_12_12_1, lies 5 meV per atom below the crystal.", "The ground state's band edges weren't searched for again with spin–orbit coupling, so its gap with that may be too wide."]}, "run_times": {"this_property": ["r²SCAN+rVV10 finite-difference Γ-point phonons with their ground state (36 atoms, 8 k-points): 7.6 min on 16 vCPUs (Intel Xeon).", "r²SCAN DFPT permittivity and Born charges with their ground state (36 atoms, 8 k-points, further k-points of its own for the field's response): 22 s on 16 vCPUs (AMD EPYC).", "r²SCAN+rVV10 single point with Berry-phase polarisation, 5 runs (36 atoms, 18 k-points): 9 to 15 s each on 16 vCPUs (AMD EPYC), summing to 65 s.", "Together these used 2.4 vCPU-hours."]}}